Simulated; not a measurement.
{"formula": "TiC5H5Cl3", "space_group": "P2_1/m", "property": "electric field gradients and quadrupole couplings", "method": {"name": "r²SCAN+rVV10", "program": "dft", "known_error": "In our tests on 74 crystals, 83 quadrupole couplings of various elements lay typically 10% from the measured ones, and within 25% four times in five, though small ones can be far off."}, "notes": ["The gradients are for atoms at rest. Vzz is the tensor's principal value of largest size. A coupling is the size of eQVzz/h, for the isotope's tabulated quadrupole moment Q (Stone, IAEA, INDC(NDS)-0833, 2021). A site's number counts its element's sites in the structure's order.", "Our tests had no ²H. Where water or a CH₃, NH₃ or NH₄ group turns, a measured coupling is an average, and can be far smaller.", "The remaining notes are on the crystal's structure and ground state.", "In a crystal of molecules, the gap in r²SCAN+rVV10 was typically 35 to 45% narrower than by G₀W₀ in our tests."], "structure": {"cell": {"a": 6.52, "b": 10.371, "c": 6.459, "beta": 117.09}, "sites": [["Ti", "2e", 0.02, 0.25, 0.1491], ["C", "2e", 0.6342, 0.25, 0.8658], ["C", "4f", 0.277, 0.682, 0.7655], ["C", "4f", 0.3305, 0.6398, 0.9932], ["H", "2e", 0.594, 0.25, 0.6844], ["H", "4f", 0.2328, 0.6207, 0.6162], ["H", "4f", 0.3339, 0.5408, 0.0471], ["Cl", "2e", 0.0998, 0.25, 0.8481], ["Cl", "4f", 0.222, 0.0817, 0.3607]], "relaxed_in": "r²SCAN+rVV10", "starting_structure": "a measured one from the Crystallography Open Database"}, "values": {"sites": {"Ti": {"Vzz_1e21_V_per_m2": -0.22, "asymmetry": 0.56, "isotope": "49Ti", "quadrupole_coupling_size_MHz": 1.33, "highest_NQR_line_MHz": 0.276}, "C1": {"Vzz_1e21_V_per_m2": 2.96, "asymmetry": 0.26}, "C2": {"Vzz_1e21_V_per_m2": 2.9, "asymmetry": 0.3}, "C3": {"Vzz_1e21_V_per_m2": 2.62, "asymmetry": 0.28}, "H1": {"Vzz_1e21_V_per_m2": 2.94, "asymmetry": 0.04, "isotope": "2H", "quadrupole_coupling_size_MHz": 0.203, "highest_NQR_line_MHz": 0.154}, "H2": {"Vzz_1e21_V_per_m2": 2.89, "asymmetry": 0.04, "isotope": "2H", "quadrupole_coupling_size_MHz": 0.2, "highest_NQR_line_MHz": 0.152}, "H3": {"Vzz_1e21_V_per_m2": 2.89, "asymmetry": 0.04, "isotope": "2H", "quadrupole_coupling_size_MHz": 0.2, "highest_NQR_line_MHz": 0.152}, "Cl1": {"Vzz_1e21_V_per_m2": 7.25, "asymmetry": 0.71, "Vzz_axis": "towards a neighbouring Ti", "isotope": "35Cl", "quadrupole_coupling_size_MHz": 14.3, "highest_NQR_line_MHz": 7.74}, "Cl2": {"Vzz_1e21_V_per_m2": 7.35, "asymmetry": 0.63, "Vzz_axis": "towards a neighbouring Ti", "isotope": "35Cl", "quadrupole_coupling_size_MHz": 14.5, "highest_NQR_line_MHz": 7.73}}}, "ground_state": {"method": "r²SCAN+rVV10", "program": "dft", "energy_above_hull_meV_per_atom": 108, "magnetic_order": "none"}, "notes_on_the_results": {"notes": ["By Löwdin's projections, Cl1's p orbital along the axis of Vzz holds 1.69 electrons, and the two across it 1.86 each on average; Cl2's p orbital along the axis of Vzz holds 1.70 electrons, and the two across it 1.86 each on average. These counts move charge from anions to cations, so they compare only between sites with like neighbours, and to about 0.03 electron. In our tests an imbalance of under 0.2 electron followed the gradient poorly.", "The remaining notes are on the crystal's structure and ground state.", "Its volume ends 6% smaller than in the measured structure from which it began. The calculation leaves out thermal and zero-point expansion."]}, "run_times": {"this_property": ["r²SCAN+rVV10 single point with electric field gradients (28 atoms, 96 k-points): 13 s on 16 vCPUs (AMD EPYC).", "r²SCAN+rVV10 single point (28 atoms, 96 k-points): 15 s on 16 vCPUs (AMD EPYC).", "Together these used 7.5 vCPU-minutes."]}}